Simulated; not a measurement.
{"formula": "K3La3SnS8", "space_group": "R-3m", "property": "electric field gradients and quadrupole couplings", "method": {"name": "r²SCAN+rVV10", "program": "dft", "known_error": "In our tests on 74 crystals, 83 quadrupole couplings of various elements lay typically 10% from the measured ones, and within 25% four times in five, though small ones can be far off."}, "notes": ["The gradients are for atoms at rest. Vzz is the tensor's principal value of largest size. A coupling is the size of eQVzz/h, for the isotope's tabulated quadrupole moment Q (Stone, IAEA, INDC(NDS)-0833, 2021). A site's number counts its element's sites in the structure's order.", "Spin–orbit coupling is left out, which can move the gradients at and beside Sn. In our tests it moved some heavy elements' by next to nothing, and Bi's in Bi₂Se₃ by over half.", "The remaining notes are on the crystal's structure and ground state.", "The gap in r²SCAN+rVV10 is typically 20 to 30% too narrow, by our tests."], "values": {"sites": {"K": {"Vzz_1e21_V_per_m2": -1.76, "asymmetry": 0.09, "isotope": "39K", "quadrupole_coupling_size_MHz": 2.57, "highest_NQR_line_MHz": 1.29}, "La": {"Vzz_1e21_V_per_m2": 10.5, "asymmetry": 0.26, "Vzz_axis": "at 83° to its shortest bond (to S)", "isotope": "139La", "quadrupole_coupling_size_MHz": 52.3, "highest_NQR_line_MHz": 11.1}, "Sn": {"Vzz_1e21_V_per_m2": -0.87, "asymmetry": 0.0}, "S1": {"Vzz_1e21_V_per_m2": 1.37, "asymmetry": 0.0, "isotope": "33S", "quadrupole_coupling_size_MHz": 2.3, "highest_NQR_line_MHz": 1.15}, "S2": {"Vzz_1e21_V_per_m2": 9.81, "asymmetry": 0.08, "isotope": "33S", "quadrupole_coupling_size_MHz": 16.5, "highest_NQR_line_MHz": 8.24}}}, "structure": {"cell": {"a": 8.324, "c": 22.122}, "sites": [["K", "9d", 0.5, 0, 0.5], ["La", "9e", 0.5, 0, 0], ["Sn", "3a", 0, 0, 0], ["S", "6c", 0, 0, 0.2629], ["S", "18h", 0.151, 0.849, 0.0662]], "relaxed_in": "r²SCAN+rVV10", "starting_structure": "a calculated one from the Alexandria database"}, "ground_state": {"method": "r²SCAN+rVV10", "program": "dft", "energy_above_hull_meV_per_atom": 65, "magnetic_order": "none"}, "run_times": {"this_property": ["r²SCAN+rVV10 single point with electric field gradients (15 atoms, 108 k-points): 53 s on 4 vCPUs (Intel Xeon)."]}}